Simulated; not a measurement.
{"material": "amorphous Zr₇₆Si₂₄ oxynitride with 32% N", "family": "amorphous high-κ oxides", "design": {"base": "Zr", "second": "Si", "second_percent": 24, "third": null, "third_percent": 0, "fourth": null, "fourth_percent": 0, "nitrogen": 32}, "nominal_atomic_percent": {"N": 20.25, "O": 43.04, "Si": 8.81, "Zr": 27.9}, "method": "One cell of this glass, which learned potentials quenched from the melt and DFT then relaxed. One cell's values scatter about the glass's. Springs kept the hot anions from pairing. So fast a quench leaves more disorder than a real glass has, and the composition may really crystallise or unmix. VASP then calculated the cells in r²SCAN+rVV10 at one k-point, without spin. A cell counts as relaxed if no force is over 0.15 eV/Å. A learned potential proposes how the ions follow a strain or a field, and directions in which it slides are pinned. That can leave one cell's modulus a fifth too high. The moduli are Voigt's averages, an upper bound. Neighbours are counted within 1.32 times the cation's usual distance to its three nearest anions, and their means are over the cations. The mean bond length averages each kind of bond's median. The formation energy is from the elements' crystals and molecules, whose runs had their own cutoff and k-meshes, with no correction. The electrons' responses are plain r²SCAN's. The spectrum is of independent electrons on a finer mesh, with the empty bands raised by HSE06's shift. Tauc's line is fitted where α is 30,000 to 200,000 per cm, and no gap is given where it ends well below the cells' lowest transitions. The index is at 633 nm, from ε∞ in a finite field, with that spectrum's dispersion.", "check_against_measurements": {"summary": "Against measurements on dense films and bulk glasses of oxides and oxynitrides, this method's mean error, and its root-mean-square error in a change, were: density 1% low and 5% (45 cases); Young's modulus 18% low and 21% (29 cases); index 1% high and 3% (34 cases); dielectric constant κ 3% low and 37% (76 cases); Tauc gap 13% low and 23% (31 cases, and 1 with no value). Over amorphous materials of all sorts, they were 1% high and 2% for 50 bond lengths, and 1% high and 13% for 53 coordination numbers. No formation energy or thermal conductivity was compared.", "properties": {"density": {"bar": "met", "least_change_taken_as_resolved": "12%"}, "Young's modulus": {"bar": "missed, with an error in a change of 21% (23% among films), against a bar of 11% and 64% for predicting no change", "least_change_taken_as_resolved": "26%"}, "refractive index": {"bar": "missed, with an error in a change of 4.1% among films, against a bar of 3.5% and 19% for predicting no change", "least_change_taken_as_resolved": "7%"}, "dielectric constant κ": {"bar": "missed, with an error in a change of 37% (45% among films), against a bar of 15% and 90% for predicting no change", "least_change_taken_as_resolved": "57%"}, "Tauc gap": {"bar": "missed, with an error in a change of 23%, against a bar of 9% and 39% for predicting no change", "least_change_taken_as_resolved": "26%"}, "mean bond length": {"bar": "missed, with an error in a change of 2.7% among films, against a bar of 2% and 22% for predicting no change", "least_change_taken_as_resolved": "4%"}, "mean coordination number": {"bar": "missed, with an error in a change of 13% (15% among films), against a bar of 10% and 69% for predicting no change", "least_change_taken_as_resolved": "17%"}}}, "known_limit": "In the comparison with measurements, five of nine films with much La or Zr had a calculated κ of 1.6 to 1.8 times the measured one, though two of LaLuO₃ had a third too little. So a rise in κ that comes from adding either may not be real.", "atoms_in_the_cell": {"N": 20, "O": 42, "Si": 9, "Zr": 27}, "density_g_per_cm3": 4.93, "youngs_modulus_gpa": 121.403, "mean_coordination": 5.667, "mean_bond_length_angstrom": 2.075, "formation_energy_ev_per_atom": -2.793, "static_dielectric_constant": 22.258, "refractive_index": 2.281, "tauc_gap_ev": 3.71, "bulk_modulus_gpa": 99.706, "shear_modulus_gpa": 46.799, "electronic_dielectric_constant": 4.949, "hse06_gap_between_levels_at_gamma_ev": 3.717, "failures": [], "structure_from_the_learned_potential": {"cubic_cell_side_angstrom": 10.737, "positions_angstrom": {"N": [[6.223, 10.156, 10.104], [8.04, 1.606, 2.736], [9.968, 3.691, 1.51], [5.639, 1.066, 1.541], [2.182, 3.689, 4.259], [9.945, 2.425, 4.12], [10.321, 7.789, 1.203], [5.092, 3.977, 10.215], [5.165, 4.434, 7.453], [5.788, 3.325, 4.434], [8.154, 9.611, 1.098], [10.571, 4.705, 5.957], [3.637, 1.283, 3.64], [6.303, 6.122, 9.293], [8.608, 5.414, 10.696], [9.959, 2.026, 7.151], [5.942, 7.93, 0.943], [3.447, 0.161, 0.088], [10.463, 3.513, 9.58], [3.337, 3.621, 1.865]], "O": [[5.406, 7.673, 6.583], [5.365, 0.318, 5.336], [10.714, 7.711, 5.172], [2.399, 2.691, 10.03], [9.045, 0.041, 9.257], [1.386, 0.87, 5.208], [8.167, 4.418, 3.248], [6.323, 5.912, 4.539], [9.571, 10.386, 4.296], [6.217, 8.96, 4.008], [3.183, 6.791, 0.357], [7.775, 4.055, 5.907], [2.928, 6.514, 3.319], [4.254, 2.218, 6.656], [8.08, 9.022, 6.704], [10.682, 7.94, 9.026], [1.016, 5.665, 0.484], [4.642, 10.123, 7.815], [1.103, 6.703, 7.238], [8.406, 7.249, 2.941], [1.749, 3.067, 7.387], [0.908, 0.179, 9.907], [7.79, 1.14, 5.428], [2.935, 5.298, 8.726], [3.189, 9.115, 2.084], [2.273, 0.578, 7.771], [7.367, 3.557, 8.363], [2.726, 9.354, 5.615], [1.507, 1.841, 1.999], [10.563, 9.707, 6.952], [6.812, 0.736, 7.682], [4.931, 1.692, 9.144], [1.594, 8.774, 0.006], [5.334, 5.635, 2.252], [0.469, 6.055, 3.12], [0.947, 9.174, 3.049], [10.422, 10.573, 1.359], [3.147, 7.955, 8.569], [3.269, 5.688, 5.682], [8.063, 2.617, 10.717], [8.116, 8.016, 9.767], [8.812, 6.134, 8.034]], "Si": [[9.082, 3.061, 2.828], [9.176, 3.791, 10.667], [5.64, 0.277, 8.749], [2.637, 2.524, 3.052], [8.876, 1.124, 4.206], [7.974, 6.389, 9.453], [7.081, 8.824, 0.032], [6.092, 4.47, 8.905], [7.059, 4.469, 4.5]], "Zr": [[9.653, 5.991, 1.808], [10.031, 7.669, 7.11], [0.709, 2.825, 5.504], [1.721, 10.551, 1.416], [0.866, 9.636, 5.097], [6.446, 7.295, 2.998], [3.536, 3.304, 8.275], [1.688, 6.799, 9.378], [6.237, 2.663, 6.61], [2.704, 9.936, 9.12], [4.788, 9.88, 1.202], [4.146, 6.371, 7.31], [9.317, 4.06, 7.415], [7.584, 0.883, 0.755], [10.133, 9.384, 10.379], [5.704, 1.422, 3.65], [0.67, 1.841, 8.656], [1.776, 7.391, 1.864], [1.251, 3.693, 0.691], [4.271, 2.309, 0.431], [9.533, 9.056, 2.592], [1.211, 5.947, 5.096], [8.874, 0.2, 7.288], [3.355, 0.534, 5.842], [3.989, 4.899, 3.752], [6.213, 9.313, 6.057], [4.954, 5.994, 0.331]]}}, "structure_relaxed_by_dft": {"cubic_cell_side_angstrom": 10.73, "positions_angstrom": {"N": [[6.248, 10.156, 10.108], [8.031, 1.593, 2.73], [9.966, 3.69, 1.494], [5.649, 1.069, 1.523], [2.198, 3.661, 4.261], [9.947, 2.413, 4.096], [10.315, 7.777, 1.224], [5.076, 3.987, 10.204], [5.161, 4.405, 7.441], [5.789, 3.321, 4.425], [8.188, 9.62, 1.068], [10.569, 4.698, 5.94], [3.644, 1.273, 3.606], [6.296, 6.118, 9.263], [8.597, 5.42, 10.688], [9.953, 2.025, 7.123], [5.961, 7.919, 0.954], [3.456, 0.144, 0.091], [10.449, 3.519, 9.555], [3.32, 3.636, 1.855]], "O": [[5.337, 7.686, 6.466], [5.36, 0.361, 5.356], [10.7, 7.709, 5.175], [2.39, 2.672, 10.022], [9.063, 0.098, 9.254], [1.388, 0.871, 5.171], [8.17, 4.404, 3.227], [6.393, 5.923, 4.562], [9.569, 10.373, 4.292], [6.243, 9.052, 3.983], [3.188, 6.779, 0.372], [7.78, 4.014, 5.891], [2.882, 6.496, 3.388], [4.221, 2.23, 6.634], [8.061, 9.005, 6.722], [10.726, 7.98, 9.013], [1.018, 5.677, 0.465], [4.641, 10.095, 7.835], [1.098, 6.708, 7.224], [8.363, 7.273, 2.923], [1.722, 3.052, 7.382], [0.917, 0.16, 9.893], [7.79, 1.12, 5.428], [2.907, 5.273, 8.698], [3.226, 9.085, 2.127], [2.285, 0.592, 7.77], [7.355, 3.539, 8.348], [2.723, 9.363, 5.613], [1.497, 1.848, 1.983], [10.555, 9.724, 6.937], [6.798, 0.719, 7.669], [4.938, 1.692, 9.142], [1.595, 8.782, 0.081], [5.308, 5.657, 2.296], [0.447, 6.028, 3.119], [0.953, 9.155, 3.044], [10.435, 10.568, 1.373], [3.155, 7.935, 8.593], [3.28, 5.66, 5.712], [8.035, 2.649, 10.722], [8.133, 8.011, 9.764], [8.826, 6.135, 8.037]], "Si": [[9.086, 3.04, 2.801], [9.17, 3.806, 10.653], [5.64, 0.264, 8.76], [2.636, 2.517, 3.032], [8.873, 1.121, 4.198], [7.965, 6.384, 9.443], [7.095, 8.816, 0.038], [6.082, 4.459, 8.891], [7.072, 4.456, 4.488]], "Zr": [[9.618, 5.982, 1.831], [10.017, 7.681, 7.116], [0.699, 2.833, 5.484], [1.738, 10.53, 1.455], [0.852, 9.631, 5.087], [6.402, 7.323, 3.049], [3.501, 3.291, 8.259], [1.687, 6.77, 9.364], [6.212, 2.637, 6.596], [2.69, 9.915, 9.115], [4.795, 9.865, 1.214], [4.186, 6.354, 7.326], [9.305, 4.052, 7.399], [7.594, 0.889, 0.714], [10.135, 9.392, 10.388], [5.723, 1.402, 3.635], [0.649, 1.818, 8.653], [1.762, 7.375, 1.872], [1.257, 3.697, 0.686], [4.276, 2.305, 0.423], [9.504, 9.056, 2.592], [1.223, 5.965, 5.102], [8.86, 0.209, 7.281], [3.335, 0.544, 5.828], [3.972, 4.885, 3.782], [6.198, 9.334, 6.058], [4.953, 5.972, 0.361]]}}, "run_times": ["melt and quench on the learned potential PET-MAD-S 1.6 (with VASP's single points, to correct its pressure), 6 runs (98 to 101 atoms): 4,894 to 10,970 s each on 4 vCPUs (AMD EPYC).", "r²SCAN+rVV10 relaxation in VASP, 6 runs (98 to 101 atoms): 255 to 464 s each on 16 vCPUs (AMD EPYC, Intel Xeon).", "r²SCAN response to a field in VASP, 4 runs (98 to 101 atoms): 833 to 2,419 s each on 16 vCPUs (AMD EPYC, Intel Xeon).", "r²SCAN+rVV10 force constants in VASP, 4 runs (98 to 101 atoms): 393 to 605 s each on 16 vCPUs (AMD EPYC, Intel Xeon).", "r²SCAN+rVV10 elastic constants in VASP, 6 runs (98 to 101 atoms): 574 to 1,103 s each on 16 vCPUs (AMD EPYC, Intel Xeon).", "HSE06 levels in VASP, 4 runs (98 to 101 atoms): 138 to 296 s each on 16 vCPUs (AMD EPYC, Intel Xeon).", "r²SCAN optical spectrum in VASP, 4 runs (98 to 101 atoms): 510 to 887 s each on 16 vCPUs (AMD EPYC, Intel Xeon)."]}